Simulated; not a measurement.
{"formula": "LaCo2Sb2", "space_group": "P4/nmm", "property": "optical response and colour of a metal", "method": {"name": "r²SCAN", "program": "dft", "known_error": "In our tests on 21 metals, its reflectance near 633 nm missed the measured one by 4 percentage points in the median, but by 19 to 28 in copper, TiN and AuAl₂, and in an earlier test by 38 in VN."}, "notes": ["The spectrum is that of independent particles, without local fields or spin–orbit coupling. The free electrons' damping isn't calculated, but taken as 0.1 eV. The transitions between bands are smeared by 0.1 eV, and their lifetimes, which would smooth peaks and dips, are left out.", "A reflectance is a flat surface's at normal incidence, and the colour is that of its mirror reflection in daylight. They and ε are means over polarisations. The film is free-standing and has that mean ε, and the sunlight is AM1.5G. The sphere is far smaller than the wavelength, and a value for a range is a mean over photon energy.", "These are the figures of the magnetic order that is given, and can change much with that order. The plasma energy and colour can be far off if the moments are false. r²SCAN misplaces the f levels of La, so the transitions from or to them are unreliable.", "The lowest plasmon is taken as the first energy at which ε₁ rises through zero with an ε₂ under 2, or under 5 if that zero is sharp. The strongest peak of energy loss can lie far higher. Over 8 eV ε₁ often grazes zero, so the plasmon can be many eV wide, and another zero could have counted. Its energy hasn't been tested against measurement.", "The remaining notes are on the crystal's structure and ground state.", "r²SCAN puts the magnetic metals Cr, Fe and Co too low in energy beside many of their compounds, so one that has been made can seem unstable, most of all where that element is among its competing phases.", "r²SCAN can give a metal moments that are too large, or that the real one lacks, and can choose the wrong order."], "caution": "The crystal's structure or ground state is in some doubt; see the notes after the results.", "structure": {"origin_choice": 2, "cell": {"a": 4.475, "c": 9.945}, "sites": [["La", "2c", 0.25, 0.25, 0.2418], ["Co", "2a", 0.75, 0.25, 0], ["Co", "2c", 0.25, 0.25, 0.6166], ["Sb", "2b", 0.75, 0.25, 0.5], ["Sb", "2c", 0.25, 0.25, 0.8708]], "relaxed_in": "r²SCAN", "starting_structure": "a calculated one from the Open Quantum Materials Database"}, "values": {"unscreened_plasma_energy_of_free_electrons_eV": 3.65, "least_unscreened_plasma_energy_over_polarisations_eV": 2.71, "polarisation_of_plasmon_and_onset": "across c", "lowest_plasmon_eV": 15.17, "interband_onset_eV": null, "reflectance_percent": {"450 nm": 41, "550 nm": 40, "633 nm": 43, "650 nm": 43}, "permittivity_at_633_nm": {"ε1": 4.2, "ε2": 13}, "interband_ε2": {"0.5 eV": 42, "0.75 eV": 28, "1 eV": 22, "1.25 eV": 16, "1.5 eV": 17, "2 eV": 13, "3 eV": 12, "5 eV": 9.0}, "colour_CIELAB": {"L*": 70, "a*": 3, "b*": -1, "C*": 3}, "sunlight_absorbed_by_an_opaque_piece_percent": 51, "daylight_through_a_10_nm_film_percent": 35, "width_of_hyperbolic_range_eV": 0.0, "absorption_of_a_small_sphere_in_water_um2_per_um3": {"400 to 700 nm": 15, "700 to 1350 nm": 7.9}, "mean_interband_ε2_from_800_to_2500_nm": 23}, "ground_state": {"method": "r²SCAN", "program": "dft", "energy_above_hull_meV_per_atom": 152, "magnetic_order": "ferromagnetic", "kind_of_order_is_decided_in_this_method": false}, "notes_on_the_results": {"notes": ["The free electrons' plasma energy is 3.65 eV (4.0 across c and 2.7 along c). The plasmon is given for light polarised across c, where the crystal conducts best. That polarisation's ε₁ first rises through zero at 1.28 eV, but with an ε₂ of 14 that is too damped to count as a plasmon. The lowest zero that is sharp, or has little loss, is the plasmon at 15.17 eV.", "For light polarised across c, the ε₂ of the transitions between bands is already over 1 at 0.3 eV, the lowest energy that is looked at, so no onset is given. A clear window, in which it stays under 1 just above the plasmon, is looked for only where the plasmon lies under 5 eV.", "At 633 nm, depending on the polarisation, it reflects 44% across c and 40% along c, a contrast of 3 points by the unrounded values.", "The absorption of a small sphere of it in water has no strong, clear peak between 0.5 and 5 eV, but rises to 46 μm² per μm³ by 5 eV. The sphere's plasmon needs ε₁ near −3.5 and a small ε₂.", "From 1.51 eV to 1.79 eV, ε₁ is negative for one polarisation and positive for another, and that is the widest of several such stretches. But to count as hyperbolic it has to be larger in size than ε₂ in both, and no such range is 0.05 eV wide. Within that stretch it comes nearest at 1.64 eV, where ε is 3.4 + 14i across c and −2.7 + 16i along c.", "The remaining notes are on the crystal's structure and ground state.", "The magnetic order is undecided, since the lowest states are too close to rank with confidence."]}, "run_times": {"this_property": ["r²SCAN single point with independent-particle optics (10 atoms, 486 k-points, 180 bands, k·p interpolation between the k-points, spin-polarised): 1.8 min on 16 vCPUs (AMD EPYC)."]}}